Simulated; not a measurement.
{"formula": "C6H7NS", "space_group": "Pc", "property": "Bader charges", "method": {"name": "r²SCAN+rVV10, with Bader's analysis of the density", "program": "our DFT code", "known_error": "In our tests on over 100 crystals, our DFT code's and VASP's mean charges of an element differed by 0.01 e in the median, and by about 0.3 e at most, in perchlorates, where our DFT code's match a calculation with all the electrons."}, "notes": ["Sites are numbered by element in the order of the structure's list, and are given only where an element's atoms differ by 0.05 e or more.", "A Bader charge is not an oxidation state: in a salt it's usually smaller, and in an alloy it also counts how the atoms share the space.", "Our own script averages the atoms' charges, and gives any maximum of the density on a bond between two like atoms of a non-metal or metalloid to those atoms.", "The remaining notes are on the crystal's structure and ground state.", "In a crystal of molecules, the gap in r²SCAN+rVV10 was typically 35 to 45% narrower than by G₀W₀ in our tests."], "structure": {"cell": {"a": 7.101, "b": 5.887, "c": 7.346, "beta": 105.24}, "sites": [["C", "2a", 0, 0.0612, 0], ["C", "2a", 0.0396, 0.4242, 0.8631], ["C", "2a", 0.1225, 0.2402, 0.9777], ["C", "2a", 0.7225, 0.2541, 0.8033], ["C", "2a", 0.8016, 0.068, 0.9135], ["C", "2a", 0.8405, 0.4321, 0.7766], ["H", "2a", 0.06, 0.0831, 0.5879], ["H", "2a", 0.1318, 0.4367, 0.3416], ["H", "2a", 0.458, 0.1159, 0.6493], ["H", "2a", 0.466, 0.4119, 0.6509], ["H", "2a", 0.4492, 0.2621, 0.8431], ["H", "2a", 0.7077, 0.0706, 0.4319], ["H", "2a", 0.779, 0.4231, 0.1898], ["N", "2a", 0.5124, 0.2629, 0.7263], ["S", "2a", 0.3732, 0.2348, 0.0926]], "relaxed_in": "r²SCAN+rVV10", "starting_structure": "a measured one from the Crystallography Open Database"}, "values": {"mean_charges_e": {"C": 0.0, "H": 0.24, "N": -1.21, "S": -0.48}, "charges_of_unlike_sites_e": {"C1": -0.01, "C2": -0.02, "C3": -0.16, "C4": 0.26, "C5": -0.03, "C6": -0.02, "H1": 0.06, "H2": 0.07, "H3": 0.47, "H4": 0.47, "H5": 0.47, "H6": 0.06, "H7": 0.07}, "mean_basin_volumes_Å3": {"C": 11.0, "H": 5.1, "N": 14.1, "S": 31.5}}, "ground_state": {"method": "r²SCAN+rVV10", "program": "our DFT code", "energy_above_hull_meV_per_atom": 145, "magnetic_order": "none"}, "notes_on_the_results": {"notes": ["The remaining notes are on the crystal's structure and ground state.", "Its volume ends 5% smaller than in the measured structure from which it began. The calculation leaves out thermal and zero-point expansion.", "Another structure of this formula, in space group P2_1/c, made of separate C₆H₇NS molecules whose atoms are bonded differently, lies 8 meV per atom below the crystal."]}, "run_times": {"this_property": ["Our DFT code, r²SCAN+rVV10 single point with Bader charges (30 atoms, 150 k-points): 21 s on 16 vCPUs (AMD EPYC)."]}}